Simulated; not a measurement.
{"formula": "BaSr2O3", "space_group": "P-3m1", "property": "electronic permittivity and Born charges", "method": {"name": "HSE06 perturbation theory, with the ions held, on the structure from r²SCAN", "program": "dft", "known_error": "In our tests of HSE06 on 19 crystals without moments, the electronic permittivity was typically 2% from the measured one, and at worst 35% too low."}, "notes": ["The indices and the reflectance, at normal incidence, hold well below the gap and above the vibrations, and the polarisability is by Clausius and Mossotti's relation. A single permittivity is a mean over directions, and the single index and the reflectance follow from the mean electronic permittivity. The principal indices are listed lowest first, and the birefringence is their spread.", "Tensors have x along a and y in the plane of a and b, and a Born tensor is that of the atom at its site's listed position, with a row for each direction of the field. An element's sites are numbered in the structure's order.", "The structure's stability wasn't tested in HSE06.", "The remaining notes are on the crystal's structure and ground state.", "The gap in r²SCAN is typically 20 to 30% too narrow, by our tests."], "structure": {"cell": {"a": 3.731, "c": 9.195}, "sites": [["Ba", "1a", 0, 0, 0], ["Sr", "2d", "1/3", "2/3", 0.3404], ["O", "1b", 0, 0, 0.5], ["O", "2d", "1/3", "2/3", 0.8189]], "relaxed_in": "r²SCAN", "starting_structure": "a calculated one from the Open Quantum Materials Database"}, "values": {"electronic_permittivity": 3.5, "refractive_index": 1.87, "principal_refractive_indices": [1.869, 1.87, 1.87], "birefringence": 0.001, "reflectance_below_the_gap": 0.092, "electronic_polarisability_Å3_per_formula_unit": 12.0, "electronic_permittivity_tensor": [[3.5, 0, 0], [0, 3.5, 0], [0, 0, 3.49]], "born_charges_e": [{"site": "Ba", "mean": 2.64, "tensor": [[2.65, 0, 0], [0, 2.65, 0], [0, 0, 2.62]]}, {"site": "Sr", "mean": 2.43, "tensor": [[2.41, 0, 0], [0, 2.41, 0], [0, 0, 2.46]]}, {"site": "O1", "mean": -2.43, "tensor": [[-2.41, 0, 0], [0, -2.41, 0], [0, 0, -2.47]]}, {"site": "O2", "mean": -2.53, "tensor": [[-2.53, 0, 0], [0, -2.53, 0], [0, 0, -2.54]]}]}, "ground_state": {"method": "r²SCAN", "program": "dft", "energy_above_hull_meV_per_atom": 20, "magnetic_order": "none"}, "run_times": {"this_property": ["HSE06 single point (6 atoms, 36 k-points): 6 s on 16 vCPUs (AMD EPYC).", "HSE06 DFPT permittivity and Born charges with their ground state (6 atoms, 36 k-points): 81 s on 16 vCPUs (AMD EPYC).", "HSE06 DFPT permittivity and Born charges with their ground state (6 atoms, 144 k-points, 192-point k-mesh for the field's response in a reduced basis, 896-point k-mesh for the sum of the electric susceptibility, 4×4×4 k-mesh for the exact exchange in that response): 24 min on 32 vCPUs (Intel Xeon).", "Together these used 13 vCPU-hours."]}}